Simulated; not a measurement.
{"formula": "NpSbBr6", "space_group": "C2", "property": "one free layer's structure and bands, and the energy to peel it off the crystal", "method": {"name": "r²SCAN+rVV10, with HSE06 for the gap that is marked so", "program": "dft", "known_error": "Layers with moments or a Hubbard U are all but untested against measurement, and in our tests of r²SCAN+rVV10 on others its exfoliation energies lay within the wide scatter of measurements for three crystals and 35% under the one measurement for a fourth, the gaps of 11 monolayers were on average a fifth narrower than tunnelling spectra give on a substrate (which itself narrows them), and the ionisation energies of three dichalcogenides were within 0.15 eV of the usual values on a substrate, so that with the narrow gaps their affinities came out 0.4 to 0.6 eV too large, while wide-gap BN's ionisation energy was 1.5 eV too small. Those tests were all without HSE06."}, "notes": ["The gap is called direct or indirect in the zone of the layer's magnetic cell.", "X lies along the layer's a, and Y along its b.", "The f electrons may fill other orbitals in each run in HSE06 or with spin–orbit coupling, which isn't checked, so those gaps are less sure.", "The layer's other figures leave out spin–orbit coupling.", "The free layer keeps the order of spins that it has within the crystal, and no other was tried.", "The crystal's spins or orbitals distort it. The bulk structure given here averages that out, but the layer keeps it, and its strain and contacts are counted from the distorted crystal.", "The shortest contact between the crystal's layers is Br–Br.", "The layer was relaxed with about 14 Å of vacuum between its images, keeping its symmetry, and wasn't tested for distortions or unstable vibrations. Its cell is converged to about 0.3% by its stress, with any steps made between relaxations in fixed cells.", "The space group and the ground state are the bulk crystal's, as are the sizes of the errors in the later notes, though their warnings about the method hold for the layer too.", "The remaining notes are on the crystal's structure and ground state.", "A partly filled 5f shell has several states in r²SCAN, and a calculation can end in one that is up to 0.1 eV per atom above the lowest, with another gap and another ranking of the magnetic orders.", "The ground state's moments on neptunium are the spins alone, without the orbital moments that spin–orbit coupling brings. The real moments on neptunium, and their order, may be quite different, or they may vanish.", "r²SCAN puts the filled 5f levels of neptunium too high and the empty ones too low, so the real gap may be much wider than r²SCAN's, as it was by 1.5 to 2 eV in our tests of three dioxides.", "With spin–orbit coupling a gap in r²SCAN+rVV10 is usually too narrow, so it needn't be nearer the real one than the gap without.", "r²SCAN+rVV10 can choose the wrong magnetic order, or give one to a crystal that really has none."], "caution": "Some of these results are doubtful; see the notes after them.", "values": {"exfoliation_energy_meV_per_Å2": 10.5, "exfoliation_energy_meV_per_atom": 59, "layer_band_gap_eV": 1.9, "layer_gap_is_direct": true, "layer_valence_top_at": "X", "layer_conduction_bottom_at": "X", "layer_band_gap_hse06_eV": 3.44, "layer_band_gap_with_spin_orbit_eV": 1.68, "layer_ionisation_energy_eV": 5.72, "layer_electron_affinity_eV": 3.82, "layer_magnetic_order": "antiferromagnetic", "layer_thickness_between_outermost_nuclei_Å": 3.27, "layer_strain_when_freed_percent": {"least": 0.0, "greatest": 0.4}, "layer_spacing_in_the_crystal_Å": 6.28, "shortest_contact_between_layers_Å": 3.87}, "structure": {"free_layer": {"layer_group_in_its_standard_setting": "c211", "cell": {"a": 7.3, "b": 12.389, "gamma": 90.0}, "columns": ["element", "x", "y", "height_Å", "moment_within_its_sphere_μB"], "atoms": [["Np", 0.0, 0.9993, 0.0, 3.76], ["Np", 0.5, 0.4993, 0.0, -3.76], ["Sb", 0.0, 0.3346, 0.0, 0.0], ["Sb", 0.5, 0.8346, 0.0, 0.0], ["Br", 0.3133, 0.34, -1.634, 0.01], ["Br", 0.8133, 0.84, -1.634, -0.01], ["Br", 0.3445, 0.6707, -1.607, 0.01], ["Br", 0.8445, 0.1707, -1.607, -0.01], ["Br", 0.3325, 0.9928, -1.588, -0.01], ["Br", 0.8325, 0.4928, -1.588, 0.01], ["Br", 0.1675, 0.4928, 1.588, 0.01], ["Br", 0.6675, 0.9928, 1.588, -0.01], ["Br", 0.1555, 0.1707, 1.607, -0.01], ["Br", 0.6555, 0.6707, 1.607, 0.01], ["Br", 0.1867, 0.84, 1.634, -0.01], ["Br", 0.6867, 0.34, 1.634, 0.01]], "relaxed_in": "r²SCAN+rVV10"}, "bulk_crystal": {"cell": {"a": 7.188, "b": 12.534, "c": 6.726, "beta": 110.87}, "sites": [["Np", "2a", 0, 0, 0], ["Sb", "2a", 0, 0.3319, 0], ["Br", "4c", 0.2375, 0.1712, 0.2584], ["Br", "4c", 0.2422, 0.3336, 0.7514], ["Br", "4c", 0.2517, 0.9923, 0.7456]], "relaxed_in": "r²SCAN+rVV10", "starting_structure": "a calculated one from the Open Quantum Materials Database"}}, "ground_state": {"method": "r²SCAN+rVV10", "program": "dft", "energy_above_hull_meV_per_atom": 55, "magnetic_order": "antiferromagnetic", "kind_of_order_is_decided_in_this_method": false}, "notes_on_the_results": {"notes": ["Where the edges lie is less sure than the gap, since other valleys may come close.", "In HSE06, by the DFT code, at the same positions and without spin–orbit coupling, the layer's gap is 3.44 eV. The crystal's gap in HSE06 is 3.18 eV.", "In the DFT code's r²SCAN+rVV10, the layer's gap is 1.68 eV with spin–orbit coupling and 1.90 eV without. The run with the coupling was started with the spins along the layer's normal.", "The cell given is the layer's magnetic one, with 2 times the area of its chemical cell.", "The layer keeps about the crystal's gap, which suggests that its f electrons fill the same orbitals. If they don't, the exfoliation energy may be far off.", "The remaining notes are on the crystal's structure and ground state.", "In its magnetic order, a distortion strains the crystal by up to 0.9% and shifts atoms by up to 0.04 Å, which is averaged out in the structure that is given.", "Its orders lie further apart than couplings of spins could put them, mostly by their fillings of the 5f orbitals, so the order is in doubt."]}, "run_times": {"this_property": ["r²SCAN+rVV10 single point, 9 runs (16 atoms, spin-polarised): from 82 s (8 k-points, cell with vacuum) to 8.2 min (40 k-points) on 16 vCPUs, summing to 34 min.", "r²SCAN+rVV10 relaxation in a fixed cell, 5 runs (16 atoms, 8 k-points, spin-polarised, cell with vacuum): from 4.3 min to 8.6 min (both of those: 4 steps) on 16 vCPUs (Intel Xeon), summing to 31 min.", "r²SCAN+rVV10 single point with band energies, 5 runs (16 atoms, spin-polarised, cell with vacuum): from 75 s (4 k-points, bands at 10 k-points) to 6.5 min (8 k-points, bands at 29 k-points) on 16 vCPUs, summing to 19 min.", "HSE06 single point with band energies, 4 runs (16 atoms, spin-polarised): from 7.8 min to 26 min (both of those: 18 k-points, bands at 4 k-points) on 32 vCPUs (Intel Xeon), summing to 77 min.", "PBEsol+U single point, 5 runs (16 atoms, spin-polarised): from 16 s to 3.9 min (both of those: 4 k-points) on 4 vCPUs (Intel Xeon), summing to 8.2 min.", "PBEsol+U search for the lowest filling of the orbitals, 2 runs (16 atoms, spin-polarised, light settings): 3.6 min (4 k-points) and 6.9 min (2 k-points, cell with vacuum) on 4 vCPUs (Intel Xeon).", "r²SCAN+rVV10+SOC single point with band energies, 2 runs (16 atoms, 4 k-points, cell with vacuum): 12 min (with a search for the band edges over many further k-points) and 30 min (bands at 10 k-points) on 16 vCPUs.", "Together these used 76 vCPU-hours."]}}